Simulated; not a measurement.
{"formula": "NiTa2O6", "space_group": "P4_2/mnm", "property": "the electronic and static permittivities, Born charges and optical vibrations at Γ", "method": {"name": "the dielectric response, starting from the crystal as relaxed in revPBE+D3", "program": "our DFT code", "run_in": "revPBE+D3", "as_run": ["Our DFT code calculated the response to a field and the vibrations at Γ by perturbation theory in revPBE+D3, for the relaxed crystal, in its magnetic order and averaged over that order's domains."], "by_quantity": ["birefringence: revPBE+D3, of the electrons alone, at long wavelengths; in size", "refractive index: revPBE+D3, of the electrons alone, at long wavelengths"], "in_general": "Perturbation theory gives the electronic permittivity and, except in most magnets, the Born charges. Where it can't take the ground state's functional, another stands in. Harmonic vibrations give the ions' part. Against measurements, r²SCAN's electronic permittivity was typically 5% off (HSE06's 2%), at worst 31% high or 66% low, and the top frequency 3%. Across 120 crystals, r²SCAN's static permittivity was typically 4% off below 20, and 21% above. Our DFT code gives the electrons' response and force constants. A repeat uses VASP. Our own scripts take slopes where runs give only forces or Berry phases, impose symmetry and sum rules, find the modes, and apply Gonze and Lee's formulas."}, "notes": ["Our DFT code calculated the response to a field and the vibrations at Γ by perturbation theory in revPBE+D3, for the relaxed crystal, in its magnetic order and averaged over that order's domains."], "caution": "Some of these results are doubtful; see the notes after them.", "values": {"electronic_permittivity": 6.52, "static_permittivity": 32.7, "refractive_index": 2.554, "birefringence": 0.067, "lowest_optical_vibration_at_Γ_in_cm⁻¹": 31, "highest_vibration_at_Γ_without_the_longitudinal_shift_in_cm⁻¹": 855, "highest_vibration_at_Γ_with_the_longitudinal_shift_in_cm⁻¹": 855}, "structure": {"cell": {"a": 4.756, "c": 9.093}, "sites": [["Ni", "2a", 0, 0, 0], ["Ta", "4e", 0, 0, 0.331], ["O", "4f", 0.3087, 0.3087, 0], ["O", "8j", 0.2968, 0.2968, 0.3265]], "relaxed_in": "revPBE+D3", "starting_structure": "a measured one from the Crystallography Open Database"}, "notes_on_the_results": {"notes": ["Electronic permittivity ε∞, with the ions held: 6.41 in the plane of a and b and 6.75 along c, with a mean of 6.52. Well below the gap and above the vibrations, the mean gives a refractive index of 2.554, and the birefringence is 0.067, with the higher index for a field along c.", "Born charges in e, as means over directions: Ni +2.11 (principal values +1.70, +2.17 and +2.45), Ta +7.53 (principal values +6.14, +8.16 and +8.27), O1 −2.72 (principal values −4.03, −2.97 and −1.17), O2 −2.93 (principal values −5.28, −2.30 and −1.21).", "Static permittivity, with the ions free and the cell held: 29.8 in the plane of a and b and 38.6 along c, with a mean of 32.7. Of the 26.2 that the ions add to the mean, 8.60 comes from the vibration at 269 cm⁻¹ (kinetic energy 72% O and 22% Ni), 6.16 from that at 228 cm⁻¹ (38% Ni, 33% Ta and 29% O) and 3.40 from that at 240 cm⁻¹ (50% O, 33% Ni and 16% Ta). The lowest vibration that adds 0.1 or more is at 188 cm⁻¹ (64% Ni, 24% Ta and 13% O), and adds 2.61. The polar vibrations' mean frequency, weighted by what each adds and taken over inverse squares, is 249 cm⁻¹.", "Optical vibrations at Γ, without the longitudinal shift, run from 31 to 855 cm⁻¹, and number 51. The lowest one's kinetic energy is 99% Ta, and the highest one's 99% O. With the field that a long polar wave brings, the polar vibrations reach 841 cm⁻¹ at most, so the highest frequency is still the 855 of one that isn't polar."], "on_the_method": {"caveats": ["D3's coefficients change steeply with this crystal's size, which may have given it a false cell, energy, modulus or magnetic order."]}}, "run_times": {"this_calculation": ["Our DFT code, revPBE+D3 DFPT Γ-point phonons, permittivity and Born charges with their ground state (36 atoms, 32 k-points, 160-point k-mesh for the field's response in a reduced basis, spin-polarised): 51 min on 16 vCPUs (AMD EPYC)."]}}